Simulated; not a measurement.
{"formula": "Ca4CoO6", "space_group": "R-3c", "property": "surface energy and band edges", "of": {"face": "(1 0 -1 1)", "terminations": ["Ca, with O at 0.32 Å beneath it as cut", "O, with 2 Ca at 0.22 Å beneath it as cut"]}, "method": {"name": "r²SCAN+U (U = 2.3 eV on Co) on a slab", "program": "dft"}, "notes": ["The cut breaks 29.1 Ca–O (2.29 to 2.60 Å) and 2.4 Co–O (1.93 Å) bonds per nm², for the two new faces together.", "The slab's two sides differ, so its energy and stress are their means, and any pair of numbers is in the order of the terminations.", "In the slab, the orbitals that have a U started from the crystal's own filling. The free atoms were slightly shaken. The outer ions' other fillings weren't searched, and one may lie lower.", "The slab is bare and stoichiometric. A learned potential (PET-OMat) chose its cut and starting positions, from which r²SCAN+U relaxed it, with its middle held.", "The remaining notes are on the crystal's structure and ground state.", "In our tests on oxides, the gap in r²SCAN with a U missed measured ones by 0.5 eV on average, and was about as often too wide as too narrow.", "r²SCAN+U can choose the wrong magnetic order, or give one to a crystal that really has none."], "caution": "Some of these results are doubtful; see the notes after them.", "structure": {"cell": {"a": 9.114, "c": 11.065}, "sites": [["Ca", "6a", 0, 0, 0.25], ["Ca", "18e", 0.369, 0, 0.25], ["Co", "6b", 0, 0, 0], ["O", "36f", 0.0293, 0.1846, 0.4003]], "relaxed_in": "r²SCAN+U (U = 2.3 eV on Co)", "starting_structure": "a calculated one from the Alexandria database", "slab": {"atoms": 44, "thickness_A": 12.9, "surface_cell": {"a": 6.42, "b": 6.43, "gamma": 90.4}}}, "values": {"mean_surface_energy_J_per_m2": null, "ionisation_energy_eV": null, "electron_affinity_eV": null}, "ground_state": {"method": "r²SCAN+U", "program": "dft", "energy_above_hull_meV_per_atom": 20, "magnetic_order": "antiferromagnetic"}, "notes_on_the_results": {"notes": ["The slab, or the cell that it's set against, may not have kept the crystal's state of spins and orbitals. So its figures are unreliable, and none is given as a value."], "on_the_method": {"known_error": "None applies, since it gives no value."}}, "run_times": {"this_property": ["The learned potential PET-OMat, first guess at the structure, which DFT may not use (22 atoms): 14 s on 4 vCPUs (AMD EPYC).", "The learned potential PET-OMat, screening and relaxations of candidate slabs, 4 runs: from 48 s (at most 96 atoms, 1 face) to 3.6 min (at most 96 atoms, 10 faces) on 16 vCPUs, summing to 9.8 min.", "r²SCAN+U relaxation in a fixed cell, 11 runs (spin-polarised): from 43 s (22 atoms, 63 k-points, 5 steps) to 7.4 min (66 atoms, 4 k-points, cell with vacuum, 7 steps) on 16 vCPUs, summing to 35 min.", "r²SCAN+U single point, 16 runs (spin-polarised): from 15 s (22 atoms, 63 k-points) to 14 min (110 atoms, 9 k-points, cell with vacuum) on 16 vCPUs, summing to 68 min.", "r²SCAN+U single point with band energies, 4 runs (spin-polarised): from 12 s (22 atoms, 32 k-points, bands at 1 k-point) to 23 min (110 atoms, 12 k-points, bands at 17 k-points, cell with vacuum) on 16 vCPUs, summing to 38 min.", "HSE06 single point with band energies (22 atoms, 32 k-points, bands at 2 k-points, spin-polarised): 92 s on 16 vCPUs (AMD EPYC).", "HSE06 single point, with its SCF unconverged (66 atoms, 4 k-points, spin-polarised, cell with vacuum): 12 min on 16 vCPUs (AMD EPYC).", "HSE06 single point (66 atoms, 4 k-points, spin-polarised, cell with vacuum): 1.9 h on 16 vCPUs (AMD EPYC).", "r²SCAN+U relaxation in a fixed cell, with its SCF unconverged (88 atoms, 6 k-points, spin-polarised, cell with vacuum): 22 min on 16 vCPUs (Intel Xeon).", "r²SCAN+U relaxation in a fixed cell, unfinished (88 atoms, 6 k-points, spin-polarised, cell with vacuum): 5.0 h on 32 vCPUs (Intel Xeon).", "r²SCAN+U single point, with its SCF unconverged, 2 runs (110 atoms, 36 k-points, spin-polarised, cell with vacuum): 2.5 to 4.5 h each on 32 vCPUs (Intel Xeon).", "r²SCAN+U single point, out of memory (110 atoms, 36 k-points, spin-polarised, cell with vacuum): 25 s on 32 vCPUs (Intel Xeon).", "Together these used 465 vCPU-hours.", "These runs were for 6 cuts of its faces together."]}}